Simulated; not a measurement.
{"formula": "Ca8As5S", "space_group": "I-4", "property": "orbital make-up of the electronic states", "method": {"name": "r²SCAN+rVV10, with Löwdin's projections of the states", "program": "our DFT code", "known_error": "In our tests on 61 crystals, our DFT code and VASP agreed within 0.05 eV on a centre and 1 point on a share nine times in ten, but another choice of orbitals often changes a share by 10 to 60% of itself, and typically moves a centre by 0.1 eV, or by 0.3 for an early metal's d and 0.7 for a metal's p."}, "notes": ["Our DFT code projects the states on free atoms' orbitals, made orthogonal by Löwdin's method, and our own script averages over energy, so counts and shares are approximate.", "A shell's centre is the mean energy of the middle 80% of its filled states, over all its element's atoms, and its marks are the means around their 10% and 90% points. Its count includes its share of the bonds, so a formally empty shell has one too.", "Energies are from the Fermi level, and states are counted down to −17 eV. A shell may have gaps between its marks, so its centre is a mean and needn't be a level. Weight in a distant band can pull a mark far out, and the centre too.", "Densities of states are of both spins, and are converged to about 5%, except beside narrow peaks and in dips. Those at the Fermi level are averaged over about 0.1 eV, so beside a steep edge they take in its tail.", "The rest of the states lies in shells that aren't named, such as most elements' outer s, or in no orbital, as between the atoms. Most metals' empty p shells aren't projected on, so their neighbours' counts and shares take in part of that weight.", "The empty d shell of Ca is projected on for the shares, and not for the counts.", "The d shell of Ca is wide enough to take in part of the neighbours' states, so its weight at the Fermi level can be too high."], "values": {"filled_shells": {"As 4s": {"electrons_per_atom": 1.8, "centre_eV": -9.35, "lower_mark_eV": -9.7, "upper_mark_eV": -8.7}, "As 4p": {"electrons_per_atom": 4.9, "centre_eV": -1.2, "lower_mark_eV": -2.4, "upper_mark_eV": -0.3}, "S 3p": {"electrons_per_atom": 5.4, "centre_eV": -2.97, "lower_mark_eV": -3.4, "upper_mark_eV": -1.5}}, "states_at_the_fermi_level_per_eV_per_atom": 0.47, "mean_states_per_eV_per_atom_in_ranges_from_the_fermi_level": {"−1.5 to 0 eV": 0.9, "−0.3 to 0 eV": 0.7, "0 to 0.3 eV": 0.22, "0 to 1.5 eV": 0.048}, "shares_at_the_fermi_level_percent": {"As 4p": 74, "Ca 3d": 22, "S 3p": 1, "the rest": 3}, "states_at_the_fermi_level_per_eV_per_atom_of_its_element": {"Ca 3d": 0.18, "As 4s": 0.003, "As 4p": 0.96, "S 3p": 0.074}}, "structure": {"cell": {"a": 8.814, "c": 8.871}, "sites": [["Ca", "8g", 0.0664, 0.1839, 0.3029], ["Ca", "8g", 0.0734, 0.3197, 0.9405], ["As", "2a", 0, 0, 0], ["As", "8g", 0.1282, 0.2516, 0.6215], ["S", "2c", 0, 0.5, 0.25]], "relaxed_in": "r²SCAN+rVV10", "starting_structure": "a calculated one from the Alexandria database"}, "ground_state": {"method": "r²SCAN+rVV10", "program": "our DFT code", "energy_above_hull_meV_per_atom": 28, "magnetic_order": "none"}, "notes_on_the_results": {"notes": ["Within 1.5 eV of the Fermi level the density of states, per eV and atom and averaged over about 0.1 eV, is highest (1.10) at −0.90 eV. It stays above half of that from −2.33 to −0.03 eV, which reaches beyond those 1.5 eV. Within 1.5 eV of the Fermi level it is lowest (0.000) at +1.40 eV.", "The remaining notes are on the crystal's structure and ground state.", "The ground state's Fermi level lies about 0.5 eV below a gap of about 1.9 eV, with 1 hole between them for every 14 atoms."]}, "run_times": {"this_property": ["Our DFT code, r²SCAN+rVV10 single point with density of states (14 atoms, 6×6×6 k-mesh, 11×11×11 k-mesh for the density of states): 95 s on 16 vCPUs (AMD EPYC).", "Our DFT code, r²SCAN+rVV10 single point with density of states (14 atoms, 6×6×6 k-mesh, 11×11×11 k-mesh for the density of states): 11 s on one H100 GPU.", "Together these used 25 vCPU-minutes and 11 s of an H100.", "Of these, the runs added for the analysis of the shells (methods run: r²SCAN+rVV10) used 25 vCPU-minutes.", "Of these, the runs added for the analysis of the Fermi level (methods run: r²SCAN+rVV10) used 11 s of an H100.", "A calculation may also rest on runs that weren't added for it."]}}